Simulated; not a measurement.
{"formula": "YCoNiGe2", "space_group": "I-4m2", "property": "electric field gradients and quadrupole couplings", "method": {"name": "r²SCAN", "program": "our DFT code", "known_error": "In our tests on 74 crystals, none a known magnet or with a U, 83 quadrupole couplings lay typically 10% from the measured ones, but small ones can be far off, and in four salts with nearly degenerate d orbitals Fe's Mössbauer splittings were mostly 1.6 to 3 times too large."}, "notes": ["The gradients are for atoms at rest. Vzz is the tensor's principal value of largest size. A coupling is the size of eQVzz/h, for the isotope's tabulated quadrupole moment Q (Stone, IAEA, INDC(NDS)-0833, 2021).", "The gradient at Ni is less sure than the known error says. In our repeats of gradients over 0.3 × 10²¹ V/m² that passed our other checks, our DFT code's and VASP's sizes differed by over a quarter at 17 of 48 sites of Ni and 12 of 44 of Ir, against 4% of all others.", "The gradients are those of the magnetic state, whose order, uneven filling of the orbitals or slight distortion can give a site a gradient or an asymmetry that the structure's symmetry forbids. Where it makes a site's atoms differ, the largest is given. An NQR line leaves out the hyperfine field of that order, which would split it.", "The remaining notes are on the crystal's structure and ground state.", "r²SCAN can give a metal moments that are too large, or that the real one lacks, and can choose the wrong order."], "caution": "Some of these results are doubtful; see the notes after them.", "structure": {"cell": {"a": 4.022, "c": 9.838}, "sites": [["Y", "2a", 0, 0, 0], ["Co", "2c", 0, 0.5, 0.25], ["Ni", "2d", 0, 0.5, 0.75], ["Ge", "4e", 0, 0, 0.3712]], "relaxed_in": "r²SCAN", "starting_structure": "a calculated one from the Alexandria database"}, "values": {"sites": {"Y": {"Vzz_1e21_V_per_m2": -1.71, "asymmetry": 0.0}, "Co": {"Vzz_1e21_V_per_m2": -2.6, "asymmetry": 0.0, "Vzz_axis": "along c", "isotope": "59Co", "quadrupole_coupling_size_MHz": 26.4, "highest_NQR_line_MHz": 5.66}, "Ni": {"Vzz_1e21_V_per_m2": -1.75, "asymmetry": 0.0, "isotope": "61Ni", "quadrupole_coupling_size_MHz": 6.87, "highest_NQR_line_MHz": 3.44}, "Ge": {"Vzz_1e21_V_per_m2": 7.77, "asymmetry": 0.08, "isotope": "73Ge", "quadrupole_coupling_size_MHz": 36.8, "highest_NQR_line_MHz": 6.13}}}, "ground_state": {"method": "r²SCAN", "program": "our DFT code", "energy_above_hull_meV_per_atom": 0, "magnetic_order": "ferromagnetic"}, "notes_on_the_results": {"notes": ["By Löwdin's projections, Co's d orbitals hold 7.90 electrons, and dxy + dx²−y² − (dxz + dyz)/2 − dz² is −0.12, with z along the axis of Vzz. These counts move charge from anions to cations, so they compare only between sites with like neighbours, and to about 0.03 electron. A positive imbalance makes Vzz more positive, but uneven p orbitals, which aren't counted, often outweigh it.", "At Y, Ni and Ge, a coarser mesh of k-points may change the gradient by up to a quarter, or by 0.04 × 10²¹ V/m² where it is small."]}, "run_times": {"this_property": ["Our DFT code, r²SCAN single point with electric field gradients (5 atoms, 4,800 k-points, spin-polarised): 66 s on 16 vCPUs (AMD EPYC).", "Our DFT code, r²SCAN single point with electric field gradients (5 atoms, 2,304 k-points, spin-polarised): 64 s on 4 vCPUs (AMD EPYC).", "Our DFT code, r²SCAN single point (5 atoms, 1,152 k-points, spin-polarised): 1.7 min on 4 vCPUs (AMD EPYC).", "Together these used 29 vCPU-minutes."]}}